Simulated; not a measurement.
{"subject": "Diffusion of one Al adatom at a B step (with a triangular microfacet) of Mg(0001)", "series": ["Adatoms at a B step (with a triangular microfacet) of Mg(0001), in which the adatom changes", "Al adatoms at a B step (with a triangular microfacet) of metals' close-packed faces, in which the substrate's metal changes"], "substrate": "The cell has Mg₁₀₈ and one adatom, in 9.53 × 22.60 Å at 90°, and is 26.6 Å high. It was cut from the hcp crystal (a = 3.177 Å in r²SCAN+rVV10, and r²SCAN+rVV10's c/a of 1.618), with close-packed rows along x, and its lowest 54 atoms are held. The slab is the vicinal (1 0 -1 8) face, whose straight steps have no kinks and lie only four or five rows apart. The clean slab was relaxed in each semilocal method, also from one random shake, which found nothing lower by over 0.02 eV. No other reconstruction was tried, whatever the real face does.", "method": {"r²SCAN+rVV10": "Plane-wave PAW in the DFT code, with a cutoff of 450 eV (the middle of a smooth one), 4 × 2 k-points shifted off Γ, Gaussian smearing of 0.15 eV extrapolated to zero, and a dipole correction. Sites and saddles were run without spin, unless a test of each found a lower magnetic state. Each site and saddle is converged to 0.03 eV/Å on DFT's own forces, and each saddle's DFT curvature along its path is negative or nearly zero, unless a doubt says otherwise. Forces had an SCF tolerance of 1e-6 eV an atom, which is looser than the default. Each energy had the default, and the program's search for lower electronic states.", "PBEsol": "Converged in the same way at its own lattice constant (-0.0%), with a cutoff of 420 eV. Its points began at r²SCAN+rVV10's, and it had no search of its own for other sites or paths.", "RPBE": "Converged in the same way at its own lattice constant (+1.7%), with a cutoff of 420 eV. Its points began at r²SCAN+rVV10's, and it had no search of its own for other sites or paths.", "search": "The learned potential PET-MAD-S v1.6.0, corrected to this case's 40 r²SCAN+rVV10 points, proposed the structures. From 23 unlike places it found 5 sites and traced 4 paths between sites, and 4 exchanges with one surface atom, of which DFT followed the lowest if it came within about 0.6 eV of the hops. Every energy here is DFT's, but which sites a saddle joins, and the stability of each point in other directions, rest on that corrected potential.", "left_out": "The energies have no zero-point or thermal part, and no spin–orbit coupling. The cell is neutral, and the surface has no defects but those named."}, "known_errors": ["Against 5 measured barriers along steps, r²SCAN+rVV10's median error is 35% (0.27 eV), and against 10 measured Ehrlich–Schwoebel barriers it is 0.15 eV (120% of their mean size), with 0.68 eV the worst. PBEsol's are 39% and 136%, and RPBE's 30% and 98%. Always guessing the median measured value would err by 18% and 0.05 eV (44%), so both miss our marks. It was noticed afterwards that one measured descent probably counts from a trap at the step's brink. Counted so, r²SCAN+rVV10's median error falls to 0.10 eV (85%), which still misses. Real steps have kinks, at which descent can be easier. On flat faces, mostly of metals, r²SCAN+rVV10's barriers have a median error of 26% against 87 measurements, which misses our mark of 20%.", "Against 26 measured adsorption energies of metal atoms, nearly all on metals, r²SCAN+rVV10's median error is 26% (0.53 eV; always guessing the measured median gives 15%), and it binds too strongly in 21. That misses our mark of 10%.", "A harder search from other starts, begun on another potential, was made for 7 random cases of this sort (1 slower one had not ended, and may do worse). It changed none of 27 barriers by over 0.03 eV, and 1 more had a value in only one of the searches. Rearranged structures are only met by chance, and it met one over 0.1 eV below the usual search's lowest in none of those cases.", "In 4 random cases at steps, one more layer with a finer k-mesh and more vacuum changed barriers by a mean of 0.02 eV (4% of their mean size) and at most 0.05 eV, and adsorption energies by a mean of 0.01 eV (1% or less of their mean size) and at most 0.01 eV. It changed one case's Ehrlich–Schwoebel barriers by more, from +0.09 to -0.06 eV by a hop, and from -0.07 to -0.16 by exchange. Wider terraces weren't tried. "], "meanings": "An adsorption energy is from the clean slab and the free atom, and is negative where the atom binds. The terrace's hop runs along the step, between the first and second rows behind the edge's own. A barrier for descending counts from the lowest site at the brink, or from the terrace's if the brink has none. An Ehrlich–Schwoebel barrier is the descent's saddle less that of the terrace's hop. In an exchange the adatom takes the place of an atom of the edge, and pushes it out to the step's foot. Exchange on the terrace and along the foot isn't covered, though on some (100) faces it is the terrace's easier move.", "doubts": ["Some of these results are doubtful; see the notes after them."], "energies_eV": {"barrier for hopping on the terrace": {"r²SCAN+rVV10": 0.015, "PBEsol": 0.021, "RPBE": 0.011}, "barrier for hopping along the step's foot": {"r²SCAN+rVV10": 0.257, "PBEsol": 0.245, "RPBE": 0.239}, "barrier for descending by a hop": {"r²SCAN+rVV10": 0.386, "PBEsol": 0.401, "RPBE": 0.306}, "Ehrlich–Schwoebel barrier, by a hop": {"r²SCAN+rVV10": 0.371, "PBEsol": 0.38, "RPBE": 0.295}, "barrier for descending by exchange": {"r²SCAN+rVV10": 0.003, "PBEsol": 0.011, "RPBE": 0.004}, "Ehrlich–Schwoebel barrier, by exchange": {"r²SCAN+rVV10": -0.013, "PBEsol": -0.01, "RPBE": -0.006}, "energy at the step's foot, from the terrace": {"r²SCAN+rVV10": -1.02, "PBEsol": -0.962, "RPBE": -0.871}, "adsorption energy at the step's foot": {"r²SCAN+rVV10": -3.168, "PBEsol": -3.253, "RPBE": -2.715}, "adsorption energy in the rearranged structure": {"r²SCAN+rVV10": -3.41}}, "agreement_between_methods": ["The barrier for hopping along the step's foot spans 0.018 eV among these 3 methods, or 7% of their mean size.", "The adsorption energy at the step's foot spans 0.538 eV among these 3 methods, or 18% of their mean size.", "Of descent by a hop and descent by exchange, descent by exchange is lower in r²SCAN+rVV10, PBEsol and RPBE.", "They agree on the sign of each energy that more than one of them gives."], "rates_per_second": {"about": "At 25, 100, 250 and 400 °C, for crossing one copy of that saddle from the site that its barrier counts from, by transition-state theory with no tunnelling or recrossing. Every method takes r²SCAN+rVV10's prefactors, which treat the adatom alone, on a held slab, as a quantum harmonic oscillator. The prefactors haven't been checked against measurements, and an error of 0.1 eV in a barrier changes a rate 49-fold at 25 °C and 5.6-fold at 400 °C.", "hopping on the terrace": {"prefactor": "2.1e12, 2.1e12, 2.0e12, 2.0e12 (from vibrations of 1.5, 3.8 and 4.8 THz at the site, and 3.0 and 4.7 THz across the saddle)", "note": "The barrier is under 3 kT from 25 °C in r²SCAN+rVV10, PBEsol and RPBE. The motion is then no longer by separate hops, and the rate is only a scale.", "r²SCAN+rVV10": "1.2e12, 1.3e12, 1.5e12, 1.6e12", "PBEsol": "9.1e11, 1.1e12, 1.3e12, 1.4e12", "RPBE": "1.3e12, 1.5e12, 1.6e12, 1.7e12", "fastest_over_slowest": "1.5, 1.4, 1.2, 1.2"}, "hopping along the step's foot": {"prefactor": "3.7e12, 3.7e12, 3.7e12, 3.7e12 (from vibrations of 3.8, 5.2 and 6.2 THz at the site, and 4.7 and 7.0 THz across the saddle)", "r²SCAN+rVV10": "1.7e8, 1.3e9, 1.2e10, 4.4e10", "PBEsol": "2.7e8, 1.8e9, 1.6e10, 5.4e10", "RPBE": "3.4e8, 2.2e9, 1.8e10, 6.0e10", "fastest_over_slowest": "2, 1.8, 1.5, 1.4"}, "descending by a hop": {"prefactor": "1.7e12, 1.7e12, 1.7e12, 1.7e12 (from vibrations of 1.5, 3.8 and 4.8 THz at the site, and 3.7 and 4.5 THz across the saddle)", "r²SCAN+rVV10": "5.1e5, 1.0e7, 3.2e8, 2.2e9", "PBEsol": "2.8e5, 6.5e6, 2.3e8, 1.7e9", "RPBE": "1.1e7, 1.2e8, 1.9e9, 8.6e9", "fastest_over_slowest": "40, 19, 8.2, 5.1"}, "descending by exchange": {"prefactor": "2.1e12, 2.1e12, 2.0e12, 2.0e12 (assumed to be that for hopping on the terrace, so these rates may be tenfold off or more)", "note": "The barrier is under 3 kT from 25 °C in r²SCAN+rVV10, PBEsol and RPBE. The motion is then no longer by separate hops, and the rate is only a scale.", "r²SCAN+rVV10": "1.8e12, 1.9e12, 1.9e12, 1.9e12", "PBEsol": "1.3e12, 1.5e12, 1.6e12, 1.7e12", "RPBE": "1.8e12, 1.8e12, 1.9e12, 1.9e12", "fastest_over_slowest": "1.4, 1.3, 1.2, 1.1"}}, "sites_and_saddles_in_r²SCAN+rVV10": {"terrace site": {"nearest_neighbours_A": "1 Mg at 2.79, 1 Mg at 2.81, 1 Mg at 3.18, 1 Mg at 3.28", "distance_beyond_the_edge's_row_A": -3.98, "height_over_the_edge's_row_A": 2.1, "most_displaced_atom_of_the_slab": "Mg, by 0.24 Å", "adatom's_Hirshfeld_moment_muB": 0.0, "change_in_the_work_function_eV": 0.09, "atoms_around_the_adatom_A": "Al 0.00 0.00 0.00; Mg 0.94 1.88 -1.84; Mg -0.82 -1.02 -2.49; Mg -2.21 1.64 -1.59; Mg 2.32 -0.91 -2.14; Mg -0.71 4.37 -1.09"}, "saddle on the terrace": {"energy_over_the_terrace_site_eV": 0.015, "nearest_neighbours_A": "2 Mg at 2.86, 1 Mg at 2.95", "distance_beyond_the_edge's_row_A": -4.42, "height_over_the_edge's_row_A": 2.2, "most_displaced_atom_of_the_slab": "Mg, by 0.12 Å", "adatom's_Hirshfeld_moment_muB": 0.0, "change_in_the_work_function_eV": 0.09, "adatom's_rough_share_of_the_motion_along_the_path": 0.76, "atoms_around_the_adatom_A": "Al 0.00 0.00 0.00; Mg -1.44 -0.51 -2.42; Mg 0.22 2.25 -1.75; Mg 1.78 -0.49 -2.30; Mg -2.92 2.11 -1.61; Mg 0.18 -3.14 -2.86"}, "saddle of the descent by a hop": {"energy_over_the_terrace_site_eV": 0.386, "nearest_neighbours_A": "2 Mg at 2.81", "distance_beyond_the_edge's_row_A": 1.04, "height_over_the_edge's_row_A": 1.92, "most_displaced_atom_of_the_slab": "Mg, by 0.12 Å", "adatom's_Hirshfeld_moment_muB": 0.45, "cell's_moment_muB": 0.53, "change_in_the_work_function_eV": 0.08, "adatom's_rough_share_of_the_motion_along_the_path": 0.96, "atoms_around_the_adatom_A": "Al 0.00 0.00 0.00; Mg -1.69 -0.58 -2.17; Mg 1.69 -0.57 -2.17; Mg 0.00 -3.17 -2.63; Mg 0.00 0.96 -4.28; Mg -4.76 -0.56 -2.11; Mg -3.19 -3.24 -2.67; Mg 3.19 -3.24 -2.67"}, "saddle of the descent by exchange": {"energy_over_the_terrace_site_eV": 0.003, "nearest_neighbours_A": "1 Mg at 2.80, 1 Mg at 2.88, 1 Mg at 3.01", "distance_beyond_the_edge's_row_A": -3.66, "height_over_the_edge's_row_A": 2.16, "most_displaced_atom_of_the_slab": "Mg, by 0.22 Å", "adatom's_Hirshfeld_moment_muB": 0.0, "change_in_the_work_function_eV": 0.09, "adatom's_rough_share_of_the_motion_along_the_path": 0.77, "atoms_around_the_adatom_A": "Al 0.00 0.00 0.00; Mg 1.25 1.53 -1.99; Mg -0.47 -1.28 -2.54; Mg -1.98 1.39 -1.79; Mg 2.66 -1.22 -2.30; Mg -0.41 4.00 -1.20"}, "site at the step's foot": {"energy_over_the_terrace_site_eV": -1.02, "nearest_neighbours_A": "1 Mg at 2.81, 1 Mg at 2.87, 1 Mg at 2.88, 2 Mg at 2.89", "distance_beyond_the_edge's_row_A": 2.44, "height_over_the_edge's_row_A": -0.35, "most_displaced_atom_of_the_slab": "Mg, by 0.24 Å", "adatom's_Hirshfeld_moment_muB": 0.0, "change_in_the_work_function_eV": 0.07, "atoms_around_the_adatom_A": "Al 0.00 0.00 0.00; Mg -0.01 -0.98 -2.64; Mg 1.56 -2.40 -0.19; Mg -1.58 -2.40 -0.19; Mg 1.57 1.71 -1.71; Mg -1.59 1.71 -1.71; Mg 3.15 -0.90 -2.40; Mg -3.17 -0.90 -2.40"}, "saddle along the step's foot": {"energy_over_the_terrace_site_eV": -0.763, "nearest_neighbours_A": "1 Mg at 2.70, 1 Mg at 2.73, 2 Mg at 2.99", "distance_beyond_the_edge's_row_A": 2.38, "height_over_the_edge's_row_A": -0.37, "most_displaced_atom_of_the_slab": "Mg, by 0.33 Å", "adatom's_Hirshfeld_moment_muB": 0.0, "change_in_the_work_function_eV": 0.04, "adatom's_rough_share_of_the_motion_along_the_path": 0.78, "atoms_around_the_adatom_A": "Al 0.00 0.00 0.00; Mg 0.00 -2.70 -0.05; Mg 0.00 1.95 -1.90; Mg 1.56 -0.86 -2.40; Mg -1.56 -0.86 -2.40; Mg 3.13 -2.34 -0.17; Mg -3.13 -2.34 -0.17; Mg 3.15 1.75 -1.66; Mg -3.15 1.75 -1.66"}, "rearranged structure": {"energy_over_the_terrace_site_eV": -1.262, "nearest_neighbours_A": "1 Mg at 2.80, 1 Mg at 2.91, 1 Mg at 2.93, 1 Mg at 2.94, 1 Mg at 3.00, 2 Mg at 3.08, 1 Mg at 3.16", "distance_beyond_the_edge's_row_A": -0.24, "height_over_the_edge's_row_A": -0.16, "most_displaced_atom_of_the_slab": "Mg, by 2.58 Å, with its neighbours 1 Al at 2.80, 1 Mg at 2.96, 1 Mg at 2.97, 1 Mg at 3.22, 1 Mg at 3.35 Å", "adatom's_Hirshfeld_moment_muB": 0.0, "change_in_the_work_function_eV": -0.06, "atoms_around_the_adatom_A": "Al 0.00 0.00 0.00; Mg 0.90 2.59 0.58; Mg 0.01 -0.98 -2.73; Mg -1.57 -2.45 -0.35; Mg 1.59 -2.45 -0.37; Mg -1.50 1.75 -1.92; Mg -3.06 0.19 0.22; Mg 3.07 0.23 0.22; Mg 1.61 1.66 -2.16"}}, "clean_surface": {"work_function_eV": {"r²SCAN+rVV10": 3.8, "PBEsol": 3.73, "RPBE": 3.61}}, "free_atom": {"moment_muB": {"r²SCAN+rVV10": 1.0, "PBEsol": 1.0, "RPBE": 1.0}}, "notes_on_the_results": {"doubts": ["The search met a structure in which the atom has gone beneath the surface, or displaced or reacted with its atoms, and which is 0.24 eV lower in r²SCAN+rVV10. So any barriers are those of a metastable adatom. In r²SCAN+rVV10 that structure is the exchange's end."]}, "run_times": ["r²SCAN+rVV10 relaxation of a bulk metal in the DFT code (2 atoms): 15 s on 8 vCPUs (AMD EPYC).", "r²SCAN+rVV10 relaxation of a clean slab (108 atoms): 522 s on 16 vCPUs (AMD EPYC).", "search for sites and paths on the learned potential PET-MAD-S v1.6.0 (109 atoms): 397 s on 8 vCPUs (AMD EPYC).", "r²SCAN+rVV10 single points that steer the search in the DFT code, 6 runs (109 atoms): 9 to 26 s each on one H100.", "search for sites and paths on the learned potential PET-MAD-S v1.6.0, corrected to the DFT points so far, 4 runs (109 atoms): 500 to 945 s each on 8 vCPUs (AMD EPYC, Intel Xeon).", "r²SCAN+rVV10 points that settle a minimum, and its search for lower states, in the DFT code, 3 runs (109 atoms): 31 to 33 s each on one H100.", "r²SCAN+rVV10 points that settle a saddle, and its search for lower states, in the DFT code, 6 runs (109 atoms): 45 to 61 s each on one H100.", "r²SCAN+rVV10 single point of a clean slab, with the search for lower states, in the DFT code (108 atoms): 567 s on 16 vCPUs (Intel Xeon).", "r²SCAN+rVV10 states of a free atom in the DFT code (1 atoms): 222 s on 8 vCPUs (AMD EPYC).", "r²SCAN+rVV10 single points for the adatom's vibrations in the DFT code, 5 runs (109 atoms): 24 to 41 s each on one H100.", "PBEsol relaxation of a bulk metal in the DFT code (2 atoms): 7 s on 8 vCPUs (AMD EPYC).", "PBEsol relaxation of a clean slab, 2 runs (108 atoms): 67 to 362 s each on 16 vCPUs (AMD EPYC 9755, Intel Xeon Platinum 8488C).", "PBEsol single point of a clean slab, with the search for lower states, in the DFT code (108 atoms): 469 s on 16 vCPUs (AMD EPYC 9755).", "PBEsol states of a free atom in the DFT code (1 atoms): 65 s on 8 vCPUs (AMD EPYC).", "PBEsol points that settle a minimum, and its search for lower states, in the DFT code, 2 runs (109 atoms): 26 to 31 s each on one H100.", "PBEsol points that settle a saddle, and its search for lower states, in the DFT code, 6 runs (109 atoms): 27 to 46 s each on one H100.", "RPBE relaxation of a bulk metal in the DFT code (2 atoms): 7 s on 8 vCPUs (AMD EPYC).", "RPBE relaxation of a clean slab, 2 runs (108 atoms): 47 to 486 s each on 16 vCPUs (AMD EPYC 9755, Intel Xeon Platinum 8488C).", "RPBE single point of a clean slab, with the search for lower states, in the DFT code (108 atoms): 495 s on 16 vCPUs (AMD EPYC 9755).", "RPBE states of a free atom in the DFT code (1 atoms): 41 s on 8 vCPUs (AMD EPYC).", "RPBE points that settle a minimum, and its search for lower states, in the DFT code, 2 runs (109 atoms): 29 to 34 s each on one H100.", "RPBE points that settle a saddle, and its search for lower states, in the DFT code, 6 runs (109 atoms): 27 to 33 s each on one H100."]}